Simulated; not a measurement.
{"film": "amorphous In–Ga–Zn oxide (In:Ga:Zn = 1:2:1)", "atoms_in_a_cell": {"In": 18, "Ga": 36, "Zn": 18, "O": 99}, "method": "Plane-wave PAW calculations in our DFT code, on periodic amorphous cells of about 72 metal atoms, which a learned potential quenched and r²SCAN relaxed. The other methods are single points there, and the nuclei are at rest. DD-PBE0 has 1/ε∞ of exact exchange, and HISS is a double range-separated hybrid. DD-RSH-CAM has Thomas and Fermi's range here, counting the d shells, which isn't fitted to ε(q) as the published method's is. In the gaps that share is 0.287 and that range 1.29 Å⁻¹, while for ε∞ DD-PBE0's share is 1.11 over r²SCAN's ε∞ of the cell. The structures are from the one k-point (¼, ¼, ¼), and the levels and masses from a 2×2×2 mesh that includes Γ. Permittivities are by perturbation theory, with the field on a shifted 2×2×2 mesh. The middle of the smooth cutoff is at 540 eV, or 510 in the hybrids and 570 in TASK, and the ageing's trials were at 330.", "film's_making": "The film is modelled by 8 cubic, periodic and stoichiometric cells of 171 atoms, with no surface and no hydrogen of their own. A learned potential cooled each from a melt, at 10 K/ps from 1,900 to 700 K, at no pressure. r²SCAN relaxed the cells to zero pressure, though a cube keeps a shear stress of about 1 GPa, and aged them: it put a vacancy (neutral, and +2) or a proton at each O, or a hydride beside each metal atom, relaxed, undid that and relaxed again, and kept any form that was over 0.04 eV lower with no O–O or metal–metal bond. A wider search can still find lower ones. A sputtered or ALD film isn't made so, and its structure may differ.", "definitions": "The gap is from the highest filled level to the lowest empty one. The former is a localised tail state, so it isn't a Tauc gap. An edge's zero is the electrostatic potential within 0.5 Å of the O nuclei, less the free atom's, as a mean. It depends on the PAW datasets, so only changes between films in one method mean anything. Those aren't band offsets, since the zero moves with O's neighbours, as a core level does. The mass is the mean of three at the conduction band's minimum, with no carriers. The ions' part is harmonic and at fixed strain, and one soft mode can raise it greatly, so a film's is its cells' median. A metal atom is bonded to each O within 2.65 Å for In, 2.4 for Ga and 2.5 for Zn. The number of atoms that a state is spread over is the inverse of the sum of their shares' squares. Bragg strength is the mean of the three largest |⟨exp(ik·r)⟩|², and crystal-like atoms are counted by Steinhardt's q₆, each for the more ordered of the cations and the anions. A cell that passed 0.35 or 25% was dropped.", "known_errors": "In one cell of InGaZnO₄, Γ alone gave gaps within 0.05 eV (1.1%) of this mesh's in r²SCAN, TASK, HSE06, PBE0, DD-RSH-CAM and G₀W₀, and finer meshes raised r²SCAN's ε∞ by 0.4%. G₀W₀'s gap there, at Γ, was 21% wider from HSE06 than from r²SCAN. Before any ageing, eight cells of InGaZnO₄ that were three times as large had mean gaps at Γ 11 ± 4% narrower in r²SCAN and 7 ± 2% in HSE06 than eight of this size (with standard errors). So the gap isn't converged in size, probably since a larger cell holds a deeper tail state. In r²SCAN those cells were 1.3 ± 0.8% denser, and their mean bonds 0.1 to 0.2% longer. For ten cells drawn at random across the films, r²SCAN in VASP (at 600 eV, with its own PAW datasets) gave gaps at Γ 1.2 to 2.7% narrower than our DFT code's, and pressures of 0.8 to 1.1 GPa, which our DFT code's stiffnesses turn into 0.8 to 1.2% more volume. With harder datasets, at 750 eV and Γ alone, one of them had −0.6 GPa.", "lab_check": "Against measured films, r²SCAN's densities of InGaZnO₄, In₂O₃ and Ga₂O₃ were 2.3% off and the peaks of six bond lengths 0.9% (root mean squares), within our bars of 5 and 2%. Ten measured gaps, of eight compositions from In:Ga:Zn 1:0:1 to Ga₂O₃, were compared with the nearest of ours. On average HSE06's were 21% too narrow, which misses our bar of 15%, r²SCAN's 56%, TASK's 25% and those of G₀W₀ on r²SCAN 6%, while HISS's were 8% too wide, DD-PBE0's 9% and DD-RSH-CAM's 34%. A measured gap is an extrapolated onset, which leaves out the tail states that set these. HSE06's changes with composition were off by 18% of the measured changes (0.14 eV), within our bar of 50%. With no bar set, for InGaZnO₄ and Ga₂O₃ the root of DD-PBE0's ε∞ was 3 to 5% under the refractive index at 620 to 980 nm, and that ε∞ with the ions' part was 1 and 10% over the static permittivity. The masses and edges weren't checked.", "network_in_r²SCAN": {"percent_of_atoms_by_their_number_of_bonds": {"In": {"4": 1, "5": 45, "6": 51, "7": 2}, "Ga": {"4": 64, "5": 34, "6": 2}, "Zn": {"3": 1, "4": 74, "5": 24, "6": 1}, "O": {"2": 0, "3": 62, "4": 37, "5": 0}}, "bonds'_quartiles_Å": {"In–O": [2.104, 2.156, 2.226], "Ga–O": [1.841, 1.871, 1.918], "Zn–O": [1.943, 1.988, 2.058]}, "percent_of_linked_polyhedra_that_share": {"a corner": 82, "an edge": 18, "a face": 0}, "radius_of_a_cell's_widest_void_to_the_nuclei_Å": 2.6, "Bragg_strength": 0.16, "percent_of_crystal-like_atoms": 2, "mean_Bader_charges_e": {"In": 1.95, "Ga": 1.95, "Zn": 1.32, "O": -1.31}}, "edge_states_in_HSE06": {"highest_filled": {"atoms_that_it_is_spread_over": 8, "percent_on": {"In": 1, "Ga": 2, "Zn": 10, "O": 87}}, "lowest_empty": {"atoms_that_it_is_spread_over": 148, "percent_on": {"In": 18, "Ga": 19, "Zn": 11, "O": 52}}}, "warnings_on_these_values": ["permittivities: soft_polar_mode (in 7 of 8 cells)"], "values": {"gap, in eV": {"mean": {"r²SCAN": 1.59, "TASK": 2.61, "HSE06": 2.73, "HISS": 3.67, "DD-PBE0": 3.8, "DD-RSH-CAM": 4.59, "G₀W₀ on r²SCAN": 3.27}, "standard_deviation_over_cells": {"r²SCAN": 0.1, "TASK": 0.13, "HSE06": 0.09, "HISS": 0.11, "DD-PBE0": 0.09, "DD-RSH-CAM": 0.09, "G₀W₀ on r²SCAN": 0.1}}, "valence edge against a reference at the O atoms, in eV": {"mean": {"r²SCAN": -10.13, "TASK": -10.62, "HSE06": -10.96, "HISS": -11.99, "DD-PBE0": -11.65, "DD-RSH-CAM": -12.46}, "standard_deviation_over_cells": {"r²SCAN": 0.09, "TASK": 0.11, "HSE06": 0.08, "HISS": 0.1, "DD-PBE0": 0.08, "DD-RSH-CAM": 0.08}}, "conduction edge against a reference at the O atoms, in eV": {"mean": {"r²SCAN": -8.54, "TASK": -8.02, "HSE06": -8.23, "HISS": -8.31, "DD-PBE0": -7.85, "DD-RSH-CAM": -7.86}, "standard_deviation_over_cells": {"r²SCAN": 0.03, "TASK": 0.04, "HSE06": 0.03, "HISS": 0.03, "DD-PBE0": 0.03, "DD-RSH-CAM": 0.03}}, "electron's effective mass, in m₀": {"mean": {"r²SCAN": 0.253, "TASK": 0.31, "HSE06": 0.276}, "standard_deviation_over_cells": {"r²SCAN": 0.005, "TASK": 0.007, "HSE06": 0.006}}, "optical permittivity ε∞": {"mean": {"r²SCAN": 3.85, "DD-PBE0": 3.48}, "standard_deviation_over_cells": {"r²SCAN": 0.06, "DD-PBE0": 0.06}}, "ions' part of the static permittivity": {"median": {"r²SCAN": 8.7}, "standard_deviation_over_cells": {"r²SCAN": 0.7}}, "density, in g/cm³": {"mean": {"r²SCAN": 5.66}, "standard_deviation_over_cells": {"r²SCAN": 0.11}}, "mean In–O bond, in Å": {"mean": {"r²SCAN": 2.18}, "standard_deviation_over_cells": {"r²SCAN": 0.009}}, "mean Ga–O bond, in Å": {"mean": {"r²SCAN": 1.894}, "standard_deviation_over_cells": {"r²SCAN": 0.013}}, "mean Zn–O bond, in Å": {"mean": {"r²SCAN": 2.015}, "standard_deviation_over_cells": {"r²SCAN": 0.016}}, "mean number of bonds of In": {"mean": {"r²SCAN": 5.54}, "standard_deviation_over_cells": {"r²SCAN": 0.11}}, "mean number of bonds of Ga": {"mean": {"r²SCAN": 4.38}, "standard_deviation_over_cells": {"r²SCAN": 0.13}}, "mean number of bonds of Zn": {"mean": {"r²SCAN": 4.24}, "standard_deviation_over_cells": {"r²SCAN": 0.11}}, "mean number of bonds of O": {"mean": {"r²SCAN": 3.37}, "standard_deviation_over_cells": {"r²SCAN": 0.05}}}, "ageing_in_r²SCAN": {"trials": 3150, "of_which_lowered_the_cell": 13, "lower_forms_taken": 7, "each_cell's_fall_in_energy_eV": [0.0, 0.0, 0.0, 0.0, 0.53, 0.0, 0.57, 0.04], "like_trials_afterwards_at_random_sites": 192, "falls_of_over_0.04_eV_in_those": []}, "note_on_the_runs": "A run of the ageing, or of its test, holds dozens to hundreds of relaxations, of which only the longest gives the steps and atoms below. A figure in a warning there is one run's.", "run_times": ["anneals by molecular dynamics, and relaxations with a learned potential, and not DFT, 7 runs (171 atoms): 134 to 1,201 s each on one shared H100.", "r²SCAN relaxation of the atoms and the volume, in our DFT code, 11 runs (171 atoms): 8 to 15 s each on one H200.", "r²SCAN relaxations that age the cell, in our DFT code, 16 runs (170 to 172 atoms): 31 to 1,231 s each on one H200.", "permittivities by perturbation theory, in r²SCAN and then DD-PBE0, in our DFT code, 8 runs (171 atoms): 170 to 189 s each on one H200.", "single points in r²SCAN, TASK, HSE06, HISS, DD-PBE0, DD-RSH-CAM, with the search for lower states, in our DFT code, 8 runs (171 atoms): 181 to 241 s each on one H200.", "G₀W₀ on r²SCAN, in our DFT code, 8 runs (171 atoms): 35 to 56 s each on one H200.", "effective masses by perturbation theory, in r²SCAN, TASK and HSE06, in our DFT code, 8 runs (171 atoms): 22 to 30 s each on one H200.", "r²SCAN relaxations that test the cell's ageing, in our DFT code, 8 runs (170 atoms): 82 to 120 s each on one H200."]}